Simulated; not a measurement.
{"formula": "Fe2Al4Si5O18", "space_group": "Cccm", "property": "a calculation that gave no result", "of": {"calculation": "magnetocrystalline anisotropy", "settings": {"functional": "r2SCAN", "self-consistent": false}}, "method": {"name": "magnetocrystalline anisotropy, for the crystal as relaxed in r²SCAN+U (U = 2.5 eV on Fe)", "program": "dft"}, "notes": ["The remaining notes are on the crystal's structure and ground state.", "In our tests on oxides, the gap in r²SCAN with a U missed measured ones by 0.5 eV on average, and was about as often too wide as too narrow.", "r²SCAN+U can choose the wrong magnetic order, or give one to a crystal that really has none."], "caution": "The crystal's structure or ground state is in some doubt; see the notes after the results.", "structure": {"cell": {"a": 9.861, "b": 17.274, "c": 9.303}, "sites": [["Fe", "8h", 0, 0.1632, 0.25], ["Al", "8k", 0.25, 0.25, 0.2497], ["Al", "8l", 0.193, 0.0498, 0], ["Si", "4a", 0, 0, 0.25], ["Si", "8l", 0.0793, 0.3097, 0], ["Si", "8l", 0.2334, 0.6346, 0], ["O", "8l", 0.0759, 0.6618, 0], ["O", "8l", 0.1867, 0.3784, 0], ["O", "8l", 0.2488, 0.5435, 0], ["O", "16m", 0.0851, 0.061, 0.1516], ["O", "16m", 0.1041, 0.2553, 0.1421], ["O", "16m", 0.1964, 0.1731, 0.3575]], "relaxed_in": "r²SCAN+U (U = 2.5 eV on Fe)", "starting_structure": "a measured one from the Crystallography Open Database"}, "ground_state": {"method": "r²SCAN+U", "program": "dft", "energy_above_hull_meV_per_atom": 6, "magnetic_order": "antiferromagnetic", "kind_of_order_is_decided_in_this_method": false}, "notes_on_the_results": {"notes": ["The anisotropy is not settled, since the spins' response to spin–orbit coupling comes out unstable. An unstable response may be the method's fault, or the calculated collinear order may be no minimum.", "The remaining notes are on the crystal's structure and ground state.", "The magnetic order is undecided, since the lowest states are too close to rank with confidence.", "The gap depends on the order: in r²SCAN+U and on the same k-points, another state, with a net moment of 4.0 μB per formula unit, has a gap that is 0.16 eV narrower."]}, "run_times": {"this_calculation": ["r²SCAN single point with force-theorem magnetic anisotropy, stopped by an error, 3 runs (58 atoms, 3×3×3 k-mesh, spin-polarised): 2.1 to 5.8 min each on 16 vCPUs (AMD EPYC), summing to 11 min."]}}